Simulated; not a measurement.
{"formula": "LiMgPdSb", "space_group": "F-43m", "property": "orbital make-up of the electronic states", "method": {"name": "r²SCAN, with Löwdin's projections of the states", "program": "our DFT code", "known_error": "In our tests on 61 crystals, our DFT code and VASP agreed within 0.05 eV on a centre and 1 point on a share nine times in ten, but another choice of orbitals often changes a share by 10 to 60% of itself, and typically moves a centre by 0.1 eV, or by 0.3 for an early metal's d and 0.7 for a metal's p."}, "notes": ["Our DFT code projects the states on free atoms' orbitals, made orthogonal by Löwdin's method, and our own script averages over energy, so counts and shares are approximate.", "A shell's centre is the mean energy of the middle 80% of its filled states, over all its element's atoms, and its marks are the means around their 10% and 90% points. Its count includes its share of the bonds, so a formally empty shell has one too.", "Energies are from the Fermi level, and states are counted down to −12 eV, or −17 for Sb 5s and Sb 5p. A shell may have gaps between its marks, so its centre is a mean and needn't be a level. Weight in a distant band can pull a mark far out, and the centre too.", "Densities of states are of both spins, and are converged to about 5%, except beside narrow peaks and in dips. Those at the Fermi level are averaged over about 0.1 eV, so beside a steep edge they take in its tail.", "These states are calculated without spin–orbit coupling, which would split Sb 5p."], "caution": "Some of these results are doubtful; see the notes after them.", "structure": {"cell": {"a": 6.503}, "sites": [["Li", "4a", 0, 0, 0], ["Mg", "4c", 0.25, 0.25, 0.25], ["Pd", "4b", 0.5, 0.5, 0.5], ["Sb", "4d", 0.75, 0.75, 0.75]], "relaxed_in": "r²SCAN", "starting_structure": "a calculated one from the Materials Project"}, "values": {"filled_shells": {"Pd 4d": {"electrons_per_atom": 9.6, "centre_eV": -4.08, "lower_mark_eV": -5.4, "upper_mark_eV": -2.5}, "Sb 5s": {"electrons_per_atom": 1.6, "centre_eV": -10.75, "lower_mark_eV": -11.6, "upper_mark_eV": -5.3}, "Sb 5p": {"electrons_per_atom": 4.4, "centre_eV": -4.18, "lower_mark_eV": -6.5, "upper_mark_eV": -1.4}}, "states_at_the_fermi_level_per_eV_per_atom": 0.097, "mean_states_per_eV_per_atom_in_ranges_from_the_fermi_level": {"−1.5 to 0 eV": 0.15, "−0.3 to 0 eV": 0.068, "0 to 0.3 eV": 0.11, "0 to 1.5 eV": 0.31}, "shares_at_the_fermi_level_percent": {"Sb 5p": 24, "Pd 4d": 24, "Sb 5s": 9, "the rest": 43}, "states_at_the_fermi_level_per_eV_per_atom_of_its_element": {"Pd 4d": 0.091, "Sb 5s": 0.034, "Sb 5p": 0.094}}, "ground_state": {"method": "r²SCAN", "program": "our DFT code", "energy_above_hull_meV_per_atom": 91, "magnetic_order": "none"}, "notes_on_the_results": {"notes": ["Within 1.5 eV of the Fermi level the density of states, per eV and atom and averaged over about 0.1 eV, is highest (0.62) at +0.95 eV. It stays above half of that from +0.63 to +1.28 eV. Within 1.5 eV of the Fermi level it is lowest (0.062) at −0.20 eV.", "The rest of the states lies in shells that aren't named, such as most elements' outer s, or in no orbital, as between the atoms. At the Fermi level it is so large that the named shells are a poor description. Most metals' empty p shells aren't projected on, so their neighbours' counts and shares take in part of that weight."]}, "run_times": {"this_property": ["Our DFT code, r²SCAN single point with density of states (4 atoms, 10×10×10 k-mesh, 18×18×18 k-mesh for the density of states): 21 s on 4 vCPUs (AMD EPYC)."]}}